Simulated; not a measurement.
{"formula": "Ti7Al", "space_group": "Fm-3m", "property": "optical response and colour of a metal", "method": {"name": "r²SCAN", "program": "dft", "known_error": "In our tests on 21 metals, its reflectance near 633 nm missed the measured one by 4 percentage points in the median, but by 19 to 28 in copper, TiN and AuAl₂, and in an earlier test by 38 in VN."}, "notes": ["The spectrum is that of independent particles, without local fields or spin–orbit coupling. The free electrons' damping isn't calculated, but taken as 0.1 eV. The transitions between bands are smeared by 0.1 eV, and their lifetimes, which would smooth peaks and dips, are left out.", "A reflectance is a flat surface's at normal incidence, and the colour is that of its mirror reflection in daylight. They and ε are means over polarisations. The film is free-standing and has that mean ε, and the sunlight is AM1.5G. The sphere is far smaller than the wavelength, and a value for a range is a mean over photon energy.", "These are the figures of the magnetic order that is given, and can change much with that order. The plasma energy and colour can be far off if the moments are false. Its magnetic order, with its orbitals, has less symmetry than the structure, and so adds to any difference between polarisations. Domains, or warmth, would average that part out.", "The lowest plasmon is taken as the first energy at which ε₁ rises through zero with an ε₂ under 2, or under 5 if that zero is sharp. The strongest peak of energy loss can lie far higher. Over 8 eV ε₁ often grazes zero, so the plasmon can be many eV wide, and another zero could have counted. Its energy hasn't been tested against measurement."], "caution": "The crystal's structure or ground state is in some doubt; see the notes after the results.", "structure": {"cell": {"a": 8.18}, "sites": [["Ti", "4a", 0, 0, 0], ["Ti", "24d", 0, 0.25, 0.25], ["Al", "4b", 0.5, 0.5, 0.5]], "relaxed_in": "r²SCAN", "starting_structure": "a calculated one from the Alexandria database"}, "values": {"unscreened_plasma_energy_of_free_electrons_eV": 3.28, "least_unscreened_plasma_energy_over_polarisations_eV": 3.17, "lowest_plasmon_eV": 16.75, "interband_onset_eV": null, "reflectance_percent": {"450 nm": 51, "550 nm": 51, "633 nm": 55, "650 nm": 55}, "permittivity_at_633_nm": {"ε1": -1.7, "ε2": 19}, "interband_ε2": {"0.5 eV": 91, "0.75 eV": 50, "1 eV": 32, "1.25 eV": 31, "1.5 eV": 25, "2 eV": 19, "3 eV": 16, "5 eV": 7.9}, "plasmonic_quality_−ε1/ε2_at_633_nm": 0.09, "colour_CIELAB": {"L*": 78, "a*": 1, "b*": 2, "C*": 2}, "sunlight_absorbed_by_an_opaque_piece_percent": 40, "daylight_through_a_10_nm_film_percent": 25, "absorption_of_a_small_sphere_in_water_um2_per_um3": {"400 to 700 nm": 15, "700 to 1350 nm": 5.3}, "mean_interband_ε2_from_800_to_2500_nm": 42}, "ground_state": {"method": "r²SCAN", "program": "dft", "energy_above_hull_meV_per_atom": 89, "magnetic_order": "ferrimagnetic", "kind_of_order_is_decided_in_this_method": false}, "notes_on_the_results": {"notes": ["The free electrons' plasma energy is 3.28 eV (3.3 at 35° from a, 3.3 at 45° from c and 3.2 at 55° from b). The mean ε₁ first rises through zero at 2.27 eV, but with an ε₂ of 17 that is too damped to count as a plasmon. The lowest zero that is sharp, or has little loss, is the plasmon at 16.75 eV.", "Up to 8 eV, the mean ε₂ of the transitions between bands has a local peak of 5.7 at 7.0 eV. It is already over 1 at 0.3 eV, the lowest energy that is looked at, so no onset is given. A clear window, in which it stays under 1 just above the plasmon, is looked for only where the plasmon lies under 5 eV.", "The absorption of a small sphere of it in water has no strong, clear peak between 0.5 and 5 eV, but rises to 61 μm² per μm³ by 5 eV. The sphere's plasmon needs ε₁ near −3.5 and a small ε₂.", "From 2.59 eV to 2.79 eV, ε₁ is negative for one polarisation and positive for another. But to count as hyperbolic it has to be larger in size than ε₂ in both, and no such range is 0.05 eV wide. Within that stretch it comes nearest at 2.66 eV, where ε is −0.40 + 16i at 35° from a and 0.39 + 16i at 55° from a.", "The remaining notes are on the crystal's structure and ground state.", "The magnetic order is undecided, since the lowest states are too close to rank with confidence. DFT often gives a metal weak moments that the real one lacks, so this one's may not be real."]}, "run_times": {"this_property": ["r²SCAN single point with independent-particle optics (8 atoms, 9×9×9 k-mesh, 122 bands, k·p interpolation between the k-points, spin-polarised): 21 s on 16 vCPUs (AMD EPYC)."]}}